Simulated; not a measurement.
{"formula": "Rb2TiCl6", "space_group": "Fm-3m", "property": "orbital make-up of the electronic states", "method": {"name": "r²SCAN+rVV10, with Löwdin's projections of the states", "program": "our DFT code", "known_error": "In our tests on 61 crystals, our DFT code and VASP agreed within 0.05 eV on a centre and 1 point on a share nine times in ten, but another choice of orbitals often changes a share by 10 to 60% of itself, and typically moves a centre by 0.1 eV, or by 0.3 for an early metal's d and 0.7 for a metal's p."}, "notes": ["Our DFT code projects the states on free atoms' orbitals, made orthogonal by Löwdin's method, and our own script averages over energy, so counts and shares are approximate.", "A shell's centre is the mean energy of the middle 80% of its filled states, over all its element's atoms, and its marks are the means around their 10% and 90% points. Its count includes its share of the bonds, so a formally empty shell has one too.", "Energies are from the valence-band top, and states are counted down to −17 eV. A shell may have gaps between its marks, so its centre is a mean and needn't be a level. Weight in a distant band can pull a mark far out, and the centre too.", "The shares of the highest filled and the lowest empty state are means over any states that are degenerate with them. Those within 0.3 eV can differ, since a flatter band nearby can outweigh that state.", "The rest of the states lies in shells that aren't named, such as most elements' outer s, or in no orbital, as between the atoms. Most metals' empty p shells aren't projected on, so their neighbours' counts and shares take in part of that weight.", "These states are calculated without spin–orbit coupling, which would split Rb 4p.", "The remaining notes are on the crystal's structure and ground state.", "The gap of a halide in r²SCAN+rVV10 is typically 25 to 35% too narrow, by our tests."], "structure": {"cell": {"a": 9.847}, "sites": [["Rb", "8c", 0.25, 0.25, 0.25], ["Ti", "4a", 0, 0, 0], ["Cl", "24e", 0.2384, 0, 0]], "relaxed_in": "r²SCAN+rVV10", "starting_structure": "a measured one from the Crystallography Open Database"}, "values": {"filled_shells": {"Rb 4p": {"electrons_per_atom": 6.0, "centre_eV": -8.52, "lower_mark_eV": -8.6, "upper_mark_eV": -8.5}, "Ti 3d": {"electrons_per_atom": 2.4, "centre_eV": null, "lower_mark_eV": null, "upper_mark_eV": -2.0}, "Cl 3p": {"electrons_per_atom": 5.5, "centre_eV": -1.5, "lower_mark_eV": -2.8, "upper_mark_eV": -0.3}}, "shares_within_0.3_eV_of_the_valence_band_top_percent": {"Cl 3p": 99}, "shares_within_0.3_eV_of_the_conduction_band_bottom_percent": {"Ti 3d": 81, "Cl 3p": 16, "the rest": 3}, "shares_of_the_highest_filled_state_percent": {"Cl 3p": 100}, "shares_of_the_lowest_empty_state_percent": {"Ti 3d": 84, "Cl 3p": 11, "the rest": 5}}, "ground_state": {"method": "r²SCAN+rVV10", "program": "our DFT code", "energy_above_hull_meV_per_atom": 0, "magnetic_order": "none"}, "notes_on_the_results": {"notes": ["Part of Ti 3d lies far down, among the s bands, which pull its lower mark down to −8.1 eV, and can pull its centre too, which comes out at −2.50 eV, so neither is given as a value.", "The highest energy at which Rb 4p holds most of the states is −8.42 eV, and the next band begins 4.65 eV above that."]}, "run_times": {"this_property": ["Our DFT code, r²SCAN+rVV10 single point with density of states (9 atoms, 5×5×5 k-mesh, 10×10×10 k-mesh for the density of states): 8 s on 16 vCPUs (AMD EPYC)."]}}